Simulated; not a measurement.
{"formula": "C32H22F2N6NiS4", "space_group": "P-1", "property": "effective masses", "method": {"name": "r²SCAN+rVV10 without spin–orbit coupling or phonons, as the bare bands' conductivity masses, averaged over each edge's carriers at 300 K", "program": "The DFT code and BoltzTraP2 26.3.1"}, "notes": ["A carrier's mass is the harmonic mean over directions.", "The distance to the next band is the least at one k-point, among the states within 0.1 eV of the edge.", "A density-of-states mass gives the effective density of states at 300 K, and can lie under the conductivity mass where a band isn't parabolic.", "Values are capped at 50 mₑ. A heavier mass is only rough, and the interpolation's noise can make it far too light.", "Coordinates of k are in the reciprocal axes of the conventional cell."], "caution": "Some of these results are doubtful; see the notes after them.", "values": {"electron_mass_mₑ": 21, "electron_masses_by_direction_mₑ": {"at 11° from b": 15, "at 8° from the normal to the bc plane": 19, "at 11° from the normal to the ab plane": 39}, "electron_density_of_states_mass_mₑ": 9.9, "effective_density_of_conduction_states_at_300_K_per_cm3": 7.8e+20, "conduction_bottom_at": "zone-boundary point k = (0, 0, 0.5)", "distance_to_the_next_conduction_band_eV": 0.04, "hole_mass_mₑ": "over 50", "hole_masses_by_direction_mₑ": {"at 7° from b": "over 50", "at 4° from a": "over 50", "at 4° from the normal to the ab plane": "over 50"}, "hole_density_of_states_mass_mₑ": 16, "effective_density_of_valence_states_at_300_K_per_cm3": 1.6e+21, "valence_top_at": "zone-boundary point k = (0.5, 0.5, 0.5)", "distance_to_the_next_valence_band_eV": 0.15}, "structure": {"cell": {"a": 6.839, "b": 8.848, "c": 13.006, "alpha": 72.15, "beta": 76.33, "gamma": 84.18}, "sites": [["Ni", "1a", 0, 0, 0], ["C", "2i", 0.0133, 0.7332, 0.4405], ["C", "2i", 0.0363, 0.4268, 0.7053], ["C", "2i", 0.1462, 0.6411, 0.2807], ["C", "2i", 0.1697, 0.335, 0.5438], ["C", "2i", 0.1894, 0.4147, 0.6171], ["C", "2i", 0.1723, 0.7211, 0.3532], ["C", "2i", 0.1875, 0.8283, 0.8654], ["C", "2i", 0.2288, 0.2356, 0.2696], ["C", "2i", 0.2655, 0.7364, 0.7933], ["C", "2i", 0.2594, 0.2823, 0.1548], ["C", "2i", 0.2699, 0.0805, 0.3253], ["C", "2i", 0.2857, 0.8057, 0.6787], ["C", "2i", 0.3299, 0.577, 0.8321], ["C", "2i", 0.33, 0.1707, 0.0983], ["C", "2i", 0.3669, 0.0163, 0.1577], ["C", "2i", 0.3652, 0.8048, 0.3308], ["N", "2i", 0.2978, 0.8663, 0.5846], ["N", "2i", 0.3385, 0.9746, 0.2686], ["N", "2i", 0.3863, 0.4459, 0.8622], ["H", "2i", 0.0347, 0.7954, 0.4969], ["H", "2i", 0.0611, 0.4863, 0.7622], ["H", "2i", 0.1753, 0.3192, 0.3164], ["H", "2i", 0.2305, 0.4044, 0.109], ["H", "2i", 0.2695, 0.6316, 0.2127], ["H", "2i", 0.2956, 0.3281, 0.4766], ["H", "2i", 0.255, 0.0358, 0.4141], ["H", "2i", 0.354, 0.2043, 0.0092], ["H", "2i", 0.4079, 0.8034, 0.4067], ["H", "2i", 0.4185, 0.922, 0.12], ["H", "2i", 0.488, 0.755, 0.2795], ["S", "2i", 0.1275, 0.0272, 0.8243], ["S", "2i", 0.1294, 0.7601, 0.0067], ["F", "2i", 0.365, 0.4838, 0.602]], "relaxed_in": "r²SCAN+rVV10", "starting_structure": "a measured one from the Crystallography Open Database"}, "ground_state": {"method": "r²SCAN+rVV10", "program": "dft", "energy_above_hull_meV_per_atom": 310, "magnetic_order": "none"}, "notes_on_the_results": {"notes": ["Holes, whose edge lies at the zone-boundary point k = (0.5, 0.5, 0.5): 76 mₑ at 7° from b, 340 at 4° from a and 1200 at 4° from the normal to the ab plane, with a harmonic mean of 180. Their density-of-states mass, with all bands and valleys, is 15.7 mₑ. At the edge's own wavevector, the next band lies 0.22 eV lower. Among the states within 0.1 eV of the edge, that vertical distance falls to about 0.15 eV.", "HSE06 puts the valence top at zone-boundary point k = (0, 0.5, 0.5), so the holes' masses may differ from these.", "The gap of these bands, 1.40 eV, is well under HSE06's with spin–orbit coupling, 2.68, so their edges may be other states than the real ones, or have other shapes.", "The remaining notes are on the crystal's structure and ground state.", "Its volume ends 6% smaller than in the measured structure from which it began. The calculation leaves out thermal and zero-point expansion.", "In our tests on crystals of molecules, so narrow a gap in r²SCAN+rVV10 was typically 40 to 50% narrower than HSE06's."], "on_the_method": {"known_error": "We have no test on crystals of molecules or on bands as narrow as its electrons' and holes', whose masses depend strongly on the functional, and whose real carriers often hop as small polarons."}}, "run_times": {"this_property": ["r²SCAN+rVV10 single point with band energies, 5 runs (67 atoms, 18 k-points): from 13 s (bands at 1 k-point) to 2.1 min (bands at 320 k-points) on 16 vCPUs, summing to 5.9 min.", "BoltzTraP2, band interpolation and Boltzmann transport (67 atoms, 7 bands, 122 irreducible k-points): 2 s on 4 vCPUs (Intel Xeon).", "Together these used 94 vCPU-minutes."]}}